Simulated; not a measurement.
{"formula": "Cu2Ge(PO4)2(OH)2·4H2O", "space_group": "P2_1/c", "property": "Bader charges", "method": {"name": "r²SCAN+U (U = 3 eV on Cu), with Bader's analysis of the density", "program": "our DFT code", "known_error": "In our tests on over 100 crystals, our DFT code's and VASP's mean charges of an element differed by 0.01 e in the median, and by about 0.3 e at most, in perchlorates, where our DFT code's match a calculation with all the electrons."}, "notes": ["Sites are numbered by element in the order of the structure's list, and are given only where an element's atoms differ by 0.05 e or more.", "A Bader charge is not an oxidation state: in a salt it's usually smaller, and in an alloy it also counts how the atoms share the space.", "Our own script averages the atoms' charges, and gives any maximum of the density on a bond between two like atoms of a non-metal or metalloid to those atoms.", "The remaining notes are on the crystal's structure and ground state.", "In our tests on ten oxides and oxychlorides of divalent Cu, the gap in r²SCAN with a U missed measured ones by 0.4 eV on average, and was from 1.0 too narrow to 0.4 too wide.", "r²SCAN+U can choose the wrong magnetic order, or give one to a crystal that really has none."], "caution": "The crystal's structure or ground state is in some doubt; see the notes after the results.", "structure": {"cell": {"a": 5.094, "b": 8.428, "c": 13.289, "beta": 111.03}, "sites": [["Cu", "4e", 0.0288, 0.0515, 0.2664], ["Ge", "2a", 0, 0, 0], ["H", "4e", 0.0068, 0.1288, 0.4417], ["H", "4e", 0.2605, 0.7363, 0.8854], ["H", "4e", 0.2979, 0.5814, 0.1287], ["H", "4e", 0.3527, 0.0406, 0.1685], ["H", "4e", 0.4472, 0.7017, 0.8189], ["P", "4e", 0.4003, 0.1743, 0.9018], ["O", "4e", 0.0991, 0.5497, 0.1105], ["O", "4e", 0.1505, 0.0654, 0.1426], ["O", "4e", 0.1995, 0.1687, 0.9659], ["O", "4e", 0.255, 0.6961, 0.8158], ["O", "4e", 0.2953, 0.6498, 0.5167], ["O", "4e", 0.3336, 0.0451, 0.8158], ["O", "4e", 0.382, 0.1584, 0.3549]], "relaxed_in": "r²SCAN+U (U = 3 eV on Cu)", "starting_structure": "a calculated one from the Materials Project"}, "values": {"mean_charges_e": {"Cu": 1.34, "Ge": 2.64, "H": 0.63, "P": 3.88, "O": -1.38}, "charges_of_unlike_sites_e": {"O1": -1.21, "O2": -1.25, "O3": -1.51, "O4": -1.21, "O5": -1.51, "O6": -1.5, "O7": -1.5}, "mean_basin_volumes_Å3": {"Cu": 9.5, "Ge": 5.9, "H": 2.0, "P": 2.8, "O": 15.2}}, "ground_state": {"method": "r²SCAN+U", "program": "our DFT code", "energy_above_hull_meV_per_atom": 0, "magnetic_order": "antiferromagnetic", "kind_of_order_is_decided_in_this_method": false}, "notes_on_the_results": {"notes": ["The remaining notes are on the crystal's structure and ground state.", "The magnetic order is undecided, since the lowest states are too close to rank with confidence.", "The gap depends on the order: in r²SCAN+U and on the same k-points, another state, with a net moment of 1.0 μB per formula unit, has a gap that is 0.10 eV narrower."]}, "run_times": {"this_property": ["Our DFT code, r²SCAN+U single point with Bader charges (58 atoms, 72 k-points, spin-polarised): 3.2 min on 16 vCPUs (AMD EPYC)."]}}